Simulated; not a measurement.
{"formula": "AgCrO4", "space_group": "P2_1/c", "property": "electric field gradients and quadrupole couplings", "method": {"name": "r²SCAN", "program": "dft", "known_error": "In our tests on 74 crystals, 83 quadrupole couplings of various elements lay typically 10% from the measured ones, and within 25% four times in five, though small ones can be far off."}, "notes": ["The gradients are for atoms at rest. Vzz is the tensor's principal value of largest size. A coupling is the size of eQVzz/h, for the isotope's tabulated quadrupole moment Q (Stone, IAEA, INDC(NDS)-0833, 2021). A site's number counts its element's sites in the structure's order."], "caution": "Some of these results are doubtful; see the notes after them.", "values": {"sites": {"Ag": {"Vzz_1e21_V_per_m2": 3.72, "asymmetry": 0.49}, "Cr": {"Vzz_1e21_V_per_m2": 6.48, "asymmetry": 0.21, "isotope": "53Cr", "quadrupole_coupling_size_MHz": 23.5, "highest_NQR_line_MHz": 11.8}, "O1": {"Vzz_1e21_V_per_m2": 7.32, "asymmetry": 0.86, "Vzz_axis": "at 67° to its shortest bond (to Cr)", "isotope": "17O", "quadrupole_coupling_size_MHz": 4.53, "highest_NQR_line_MHz": 1.23}, "O2": {"Vzz_1e21_V_per_m2": -5.82, "asymmetry": 0.71, "Vzz_axis": "at 89° to its shortest bond (to Cr)", "isotope": "17O", "quadrupole_coupling_size_MHz": 3.6, "highest_NQR_line_MHz": 0.999}, "O3": {"Vzz_1e21_V_per_m2": 3.59, "asymmetry": 0.47, "Vzz_axis": "at 30° to its shortest bond (to Cr)", "isotope": "17O", "quadrupole_coupling_size_MHz": 2.22, "highest_NQR_line_MHz": 0.64}, "O4": {"Vzz_1e21_V_per_m2": 25.6, "asymmetry": 0.37, "Vzz_axis": "towards a neighbouring O", "isotope": "17O", "quadrupole_coupling_size_MHz": 15.9, "highest_NQR_line_MHz": 4.64}}}, "structure": {"cell": {"a": 5.098, "b": 9.093, "c": 7.647, "beta": 108.88}, "sites": [["Ag", "4e", 0.0163, 0.1954, 0.472], ["Cr", "4e", 0.3824, 0.5152, 0.7345], ["O", "4e", 0.1995, 0.6531, 0.7623], ["O", "4e", 0.2184, 0.1401, 0.2146], ["O", "4e", 0.3083, 0.0064, 0.6122], ["O", "4e", 0.4217, 0.5602, 0.5166]], "relaxed_in": "r²SCAN", "starting_structure": "a calculated one from the Alexandria database"}, "ground_state": {"method": "r²SCAN", "program": "dft", "energy_above_hull_meV_per_atom": 92, "magnetic_order": "none"}, "notes_on_the_results": {"notes": ["By Löwdin's projections, O1's p orbital along the axis of Vzz holds 1.46 electrons, and the two across it 1.62 each on average; O2's p orbital along the axis of Vzz holds 1.67 electrons, and the two across it 1.53 each on average; O4's p orbital along the axis of Vzz holds 1.07 electrons, and the two across it 1.71 each on average. These counts move charge from anions to cations, so they compare only between sites with like neighbours, and to about 0.03 electron. In our tests such counts followed large changes of a gradient, but not always those of about 10%.", "Where the asymmetry is near 1, Vzz's sign and axis say little.", "The remaining notes are on the crystal's structure and ground state.", "Another structure of this formula, one from the Materials Project in space group Cmcm, lies 39 meV per atom below the crystal.", "At its size, the gap in r²SCAN is typically 20 to 40% too narrow, by our tests, and can be under half the real one."]}, "run_times": {"this_property": ["r²SCAN single point with electric field gradients (24 atoms, 108 k-points): 14 s on 16 vCPUs (Intel Xeon).", "r²SCAN single point (24 atoms, 108 k-points): 39 s on 16 vCPUs (Intel Xeon).", "Together these used 14 vCPU-minutes."]}}